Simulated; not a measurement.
{"formula": "AgMn3Sn2S8", "space_group": "R3m", "property": "electric field gradients and quadrupole couplings", "method": {"name": "r²SCAN", "program": "dft", "known_error": "In our tests on 74 crystals, none a known magnet or with a U, 83 quadrupole couplings lay typically 10% from the measured ones, but small ones can be far off, and in four salts with nearly degenerate d orbitals Fe's Mössbauer splittings were mostly 1.6 to 3 times too large."}, "notes": ["The gradients are for atoms at rest. Vzz is the tensor's principal value of largest size. A coupling is the size of eQVzz/h, for the isotope's tabulated quadrupole moment Q (Stone, IAEA, INDC(NDS)-0833, 2021). A site's number counts its element's sites in the structure's order.", "Spin–orbit coupling is left out, which can move the gradients at and beside Sn. In our tests it moved some heavy elements' by next to nothing, and Bi's in Bi₂Se₃ by over half.", "The remaining notes are on the crystal's structure and ground state.", "Without a U, r²SCAN can turn an insulating sulfide or selenide with moments into a metal, as r²SCAN did GaV₄S₈ in our tests, though most such metals had no gap in HSE06 either.", "r²SCAN can give a metal moments that are too large, or that the real one lacks, and can choose the wrong order."], "caution": "Some of these results are doubtful; see the notes after them.", "structure": {"cell": {"a": 7.425, "c": 18.574}, "sites": [["Ag", "3a", 0, 0, 0], ["Mn", "9b", 0.1565, 0.8435, 0.2019], ["Sn", "3a", 0, 0, 0.3594], ["Sn", "3a", 0, 0, 0.7322], ["S", "3a", 0, 0, 0.1306], ["S", "3a", 0, 0, 0.5984], ["S", "9b", 0.1558, 0.8442, 0.4537], ["S", "9b", 0.1764, 0.8236, 0.9465]], "relaxed_in": "r²SCAN", "starting_structure": "a calculated one from the Alexandria database"}, "values": {"sites": {"Ag": {"Vzz_1e21_V_per_m2": -0.39, "asymmetry": 0.7}, "Mn": {"Vzz_1e21_V_per_m2": -0.73, "asymmetry": 0.9, "isotope": "55Mn", "quadrupole_coupling_size_MHz": 5.85, "highest_NQR_line_MHz": 1.57}, "Sn1": {"Vzz_1e21_V_per_m2": 1.91, "asymmetry": 0.42}, "Sn2": {"Vzz_1e21_V_per_m2": -2.77, "asymmetry": 0.48}, "S1": {"Vzz_1e21_V_per_m2": 2.63, "asymmetry": 0.76, "isotope": "33S", "quadrupole_coupling_size_MHz": 4.41, "highest_NQR_line_MHz": 2.41}, "S2": {"Vzz_1e21_V_per_m2": 13.8, "asymmetry": 0.06, "isotope": "33S", "quadrupole_coupling_size_MHz": 23.1, "highest_NQR_line_MHz": 11.6}, "S3": {"Vzz_1e21_V_per_m2": 12.3, "asymmetry": 0.68, "isotope": "33S", "quadrupole_coupling_size_MHz": 20.6, "highest_NQR_line_MHz": 11.1}, "S4": {"Vzz_1e21_V_per_m2": 7.0, "asymmetry": 0.6, "isotope": "33S", "quadrupole_coupling_size_MHz": 11.7, "highest_NQR_line_MHz": 6.21}}}, "ground_state": {"method": "r²SCAN", "program": "dft", "energy_above_hull_meV_per_atom": 64, "magnetic_order": "antiferromagnetic", "kind_of_order_is_decided_in_this_method": false}, "notes_on_the_results": {"notes": ["At Mn, a coarser mesh of k-points changes the gradient by 10%.", "By Löwdin's projections, Mn's d orbitals hold 5.33 electrons, and dxy + dx²−y² − (dxz + dyz)/2 − dz² is +0.01, with z along the axis of Vzz. These counts move charge from anions to cations, so they compare only between sites with like neighbours, and to about 0.03 electron. A positive imbalance makes Vzz more positive, but uneven p orbitals, which aren't counted, often outweigh it.", "At Ag, Sn1, Sn2, S1, S2, S3 and S4, a coarser mesh of k-points may change the gradient by up to a quarter, or by 0.04 × 10²¹ V/m² where it is small.", "The gradients are those of the magnetic state, whose order, uneven filling of the orbitals or slight distortion can give a site a gradient or an asymmetry that the structure's symmetry forbids. Where it makes a site's atoms differ, the largest is given. Vzz runs from −0.73 to −0.66 at Mn and from +6.40 to +7.00 at S4. An NQR line leaves out the hyperfine field of that order, which would split it.", "Where the asymmetry is near 1, Vzz's sign and axis say little.", "The remaining notes are on the crystal's structure and ground state.", "The magnetic order is undecided, since the lowest states are too close to rank with confidence.", "In its magnetic order, a distortion strains the crystal by up to 0.5% and shifts atoms by up to 0.03 Å, which is averaged out in the structure that is given."]}, "run_times": {"this_property": ["r²SCAN single point with electric field gradients, 2 runs (28 atoms, spin-polarised): 83 s (96 k-points) and 2.2 min (200 k-points) on 16 vCPUs (AMD EPYC).", "r²SCAN single point (28 atoms, 200 k-points, spin-polarised): 3.2 min on 16 vCPUs (AMD EPYC).", "Together these used 1.8 vCPU-hours."]}}